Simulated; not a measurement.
{"formula": "Sc7Bi", "space_group": "Fm-3m", "property": "magnetic ground state among collinear orders", "method": {"name": "r²SCAN", "program": "dft", "known_error": "On metals with no moment on V to Ni or in an f shell in our tests, it told rightly whether a magnet has a net moment or is an antiferromagnet in 4 of 7, gave moments to 7 of 18 that have no magnetic order, and made weak magnets' moments several times too large. Its competing phases and elements may have used any of our builds. Put on one zero, their energies agreed within 0.13 meV per atom in nine of ten, but about one magnetic run in fifty ended in another state."}, "notes": ["The moments are spins alone, and a site's is that within a sphere whose radius is about 0.4 of its atom's shortest bond.", "A label such as Sc2 counts that element's sites, in the structure's order.", "The values with spin–orbit coupling rest on a further run, with no atom moved and the spins started along c. All the others leave it out.", "The polarisation is averaged over about 0.1 eV.", "r²SCAN can give a metal moments that are too large, or that the real one lacks, and can choose the wrong order."], "caution": "Some of these results are doubtful; see the notes after them.", "structure": {"cell": {"a": 9.231}, "sites": [["Sc", "4a", 0, 0, 0], ["Sc", "24d", 0, 0.25, 0.25], ["Bi", "4b", 0.5, 0.5, 0.5]], "relaxed_in": "r²SCAN", "starting_structure": "a calculated one from the Alexandria database"}, "values": {"magnetic_order": "ferromagnetic", "kind_of_order_is_decided_in_this_method": false, "net_moment_μB_per_formula_unit": 3.1, "magnetisation_T": 0.18, "site_moments_μB": {"Sc2": 0.37, "Bi": -0.04}, "spin_polarisation_at_fermi_level_percent": 13, "with_spin_orbit": {"sizes_of_spin_moments_μB": {"Sc": {"from": 0.01, "to": 0.37}}, "net_spin_moment_μB_per_formula_unit": 3.05}, "without_it_on_the_same_k_points": {"sizes_of_spin_moments_μB": {"Sc": {"from": 0.01, "to": 0.37}}, "net_spin_moment_μB_per_formula_unit": 3.04}, "list_of_orders": [{"order": "parallel spins", "energy_meV_per_magnetic_atom": 0}, {"order": "spins opposed in half of the Sc2–Sc2 pairs at 5.65 Å (0.5 μB on only half of the Sc)", "energy_meV_per_magnetic_atom": 1.6}, {"order": "spins opposed in 1/3 of the Sc2–Sc2 pairs at 4.62 Å (0.6 μB on only 1/3 of the Sc)", "energy_meV_per_magnetic_atom": 3.1}, {"order": "spins opposed in 1/3 of the Sc2–Sc2 pairs at 4.62 Å and all at 5.65 Å (0.3 μB on only 2/3 of the Sc)", "energy_meV_per_magnetic_atom": 24}]}, "ground_state": {"method": "r²SCAN", "program": "dft", "energy_above_hull_meV_per_atom": 107}, "notes_on_the_results": {"notes": ["By their coarse meshes of k-points, the list's energies can be several meV off.", "The magnetic order is undecided, since the lowest states are too close to rank with confidence. One of them has opposed spins and no net moment, and the values are for another.", "This is the lowest state found from 12 collinear starts. The list's distances and energies, per magnetic atom, are from rougher runs with fewer k-points, on the structure relaxed from parallel spins. With the two compared states relaxed and with the full k-points, the best other state lies 2.7 meV per magnetic atom higher. The list leaves out further states, from +40 up. The atoms that count as magnetic here are 6/7 of the Sc."]}}